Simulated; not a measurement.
{"formula": "La3ZnAl2", "space_group": "P4/mmm", "property": "optical response and colour of a metal", "method": {"name": "r²SCAN", "program": "dft", "known_error": "In our tests on 21 metals, its reflectance near 633 nm missed the measured one by 4 percentage points in the median, but by 19 to 28 in copper, TiN and AuAl₂, and in an earlier test by 38 in VN."}, "notes": ["The spectrum is that of independent particles, without local fields or spin–orbit coupling. The free electrons' damping isn't calculated, but taken as 0.1 eV. The transitions between bands are smeared by 0.1 eV, and their lifetimes, which would smooth peaks and dips, are left out.", "A reflectance is a flat surface's at normal incidence, and the colour is that of its mirror reflection in daylight. They and ε are means over polarisations. The film is free-standing and has that mean ε, and the sunlight is AM1.5G. The sphere is far smaller than the wavelength, and a value for a range is a mean over photon energy. The dip is the lowest clear local minimum from 390 to 750 nm, and its place is only rough.", "r²SCAN misplaces the f levels of La, so the transitions from or to them are unreliable.", "The lowest plasmon is taken as the first energy at which ε₁ rises through zero with an ε₂ under 2, or under 5 if that zero is sharp. The strongest peak of energy loss can lie far higher. Over 8 eV ε₁ often grazes zero, so the plasmon can be many eV wide, and another zero could have counted. Its energy hasn't been tested against measurement."], "structure": {"cell": {"a": 3.744, "c": 11.693}, "sites": [["La", "1a", 0, 0, 0], ["La", "2g", 0, 0, 0.3371], ["Zn", "1d", 0.5, 0.5, 0.5], ["Al", "2h", 0.5, 0.5, 0.1719]], "relaxed_in": "r²SCAN", "starting_structure": "a guess, made by putting other elements into a known structure and scaling its cell"}, "values": {"unscreened_plasma_energy_of_free_electrons_eV": 3.26, "least_unscreened_plasma_energy_over_polarisations_eV": 3.16, "polarisation_of_plasmon_and_onset": "none, as they are those of the mean ε", "lowest_plasmon_eV": 11.92, "interband_onset_eV": null, "reflectance_percent": {"450 nm": 67, "550 nm": 61, "633 nm": 57, "650 nm": 58}, "permittivity_at_633_nm": {"ε1": -1.6, "ε2": 22}, "dip_in_reflectance": {"wavelength_nm": 620, "reflectance_percent": 56}, "interband_ε2": {"0.5 eV": 35, "0.75 eV": 22, "1 eV": 33, "1.25 eV": 41, "1.5 eV": 37, "2 eV": 23, "3 eV": 9.9, "5 eV": 4.7}, "plasmonic_quality_−ε1/ε2_at_633_nm": 0.07, "colour_CIELAB": {"L*": 82, "a*": -2, "b*": -5, "C*": 6}, "sunlight_absorbed_by_an_opaque_piece_percent": 39, "daylight_through_a_10_nm_film_percent": 17, "width_of_hyperbolic_range_eV": 0.0, "absorption_of_a_small_sphere_in_water_um2_per_um3": {"400 to 700 nm": 14, "700 to 1350 nm": 3.6}, "mean_interband_ε2_from_800_to_2500_nm": 33}, "ground_state": {"method": "r²SCAN", "program": "dft", "energy_above_hull_meV_per_atom": 58, "magnetic_order": "none"}, "notes_on_the_results": {"notes": ["The free electrons' plasma energy is 3.26 eV (3.2 across c and 3.4 along c). The mean ε₁ first rises through zero at 0.65 eV, but with an ε₂ of 28 that is too damped to count as a plasmon. The lowest zero that is sharp, or has little loss, is the plasmon at 11.92 eV.", "Up to 8 eV, the mean ε₂ of the transitions between bands has local peaks of 41 at 1.2 eV and 6.3 at 5.4 eV. It is already over 1 at 0.3 eV, the lowest energy that is looked at, so no onset is given. A clear window, in which it stays under 1 just above the plasmon, is looked for only where the plasmon lies under 5 eV.", "At 633 nm, by axis, ε is −3.0 + 23i across c and 1.1 + 22i along c. Depending on the polarisation, it reflects 58% across c and 54% along c, a contrast of 4 points.", "Between 0.5 and 5 eV, a small sphere of it in water absorbs with its most prominent peak at 4.32 eV, where its cross-section for each volume is 98 μm² per μm³ and ε is −2.3 + 4.1i for the polarisation that absorbs most. The sphere's plasmon needs ε₁ near −3.5 and a small ε₂.", "From 4.93 eV to 5.34 eV, ε₁ is negative for one polarisation and positive for another, and that is the widest of several such stretches. But to count as hyperbolic it has to be larger in size than ε₂ in both, and no such range is 0.05 eV wide. Within that stretch it comes nearest at 5.16 eV, where ε is −0.56 + 5.5i across c and 0.44 + 5.4i along c."]}, "run_times": {"this_property": ["r²SCAN single point with independent-particle optics (6 atoms, 384 k-points, 192-point k-mesh for the optics, 110 bands, k·p interpolation between the k-points): 50 s on 4 vCPUs (AMD EPYC)."]}}